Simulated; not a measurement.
{"material": "amorphous SiO₂/largely crystalline HfO₂ with an oxide layer of 75% Sr and 25% Tc", "family": "dipole layers between amorphous silica and largely crystalline hafnia", "design": {"dopant": "Tc", "codopant": "Sr", "share": 75}, "added_cations_1e14_per_cm2": {"Sr": 5.44, "Tc": 1.81}, "method": "Learned potentials made this structure. NEP89 quenched the two films, and PET-MAD relaxed them, and then, with every mass set to 25 u, melted the middle of the stack at 5000 K, held it at 3200 K for 4.5 ps, cooled it to 1400 K in 9 ps and then to 100 K, and relaxed it. r²SCAN at 500 eV (PAW, Γ point, dipole correction) then relaxed it for up to 12 steps, towards 0.12 eV/Å. Atoms tagged 0 stayed where the potentials put them, and those tagged 2 moved as one body. The undoped stacks' and crystalline oxides' values were calculated beforehand in the DFT code, with the same PAW files. A threshold shift is the vacuum step of a blank, which is the same stack with a layer of HfO₂, less this stack's. In trials with Tc alone, no chain of bonds joined the silica to the hafnia in 8 of 11 cells. The shift of such a cell is that of two separate faces with the oxide between them, and not of a bonded gate stack.", "check_against_measurements": "This method missed its check: for six elements, differences between mean shifts were 0.32 V off, where 0.25 was allowed and predicting no change gives 0.44. That supports a large change's direction, and not its size. The other quantities are unchecked. Measured with Sr alone, in other stacks: the most negative of five caps of unknown dose (Kirsch et al., Applied Physics Letters, 2008), whose shifts were 0.25 to 0.6 V in size (Sivasubramani et al., VLSI Symposium 2007). No measured shift was compared for Tc.", "limits": "There is no silicon channel, gate metal or fixed charge, and the layer was put at the interface by hand. The potentials have no explicit long-range electrostatics. PET-MAD's energies favour large dipoles more than r²SCAN's do, so it probably exaggerates differences between layers. The slab's free faces can set its gap. The melt's height is fixed by an assumed volume for each oxide, which the added thickness mostly repeats.", "note": "This is one small glass. Its step scatters from glass to glass by 0.6 to 1.2 V, depending on the layer, so only the mean of many is a prediction. A state's shares are as the DFT code divides it among the atoms, and another division would give other shares.", "zero_of_the_shifts": "The blank only adds HfO₂ to HfO₂, which should shift nothing, yet its vacuum step lies 0.26 ± 0.05 V from that of the stack with no layer, for an unknown cause. So the zero of these shifts is unsure by about that much, and those from the blank were mostly more negative than the measured ones.", "threshold_shift_of_all_cells_V": {"mean": -0.883, "standard_error": 0.09, "cells": 110, "mean_from_the_stack_with_no_layer": -0.602}, "r2SCAN": {"vacuum_step_hafnia_less_silica_eV": -1.466, "slab_gap_eV": 1.21, "highest_filled_state_shares": {"O": 0.94, "Si": 0.03, "Hf": 0.01, "Tc": 0.0, "Sr": 0.01}, "lowest_empty_state_shares": {"O": 0.47, "Si": 0.0, "Hf": 0.01, "Tc": 0.5, "Sr": 0.02}, "threshold_shift_V": -0.462, "largest_force_left_eV_per_angstrom": 0.111, "dopants": {"Sr": {"effective_coordination_number": 5.45, "oxygen_bond_angstrom": 2.527, "share_of_its_oxygens_on_Si": 0.48, "share_of_its_oxygens_on_Hf": 0.33}, "Tc": {"effective_coordination_number": 3.9, "oxygen_bond_angstrom": 1.735, "share_of_its_oxygens_on_Si": 0.12, "share_of_its_oxygens_on_Hf": 0.12}}, "Si_O_Si_bridges": 43, "oxygens_on_one_Si": 10, "O_O_bonds": 0}, "structure_from_the_learned_potentials": {"cell_angstrom": [10.5, 10.5, 30.0], "elements": "O O O O Si O O Si Si Si O O Si O O O O Si Si O O O O O Si Si O Si O O O O O Si Si Si O Si Si Si Si O O O O O O Si O O O O O O O O O O Si Si Si O O Si O O Si O O O Si O O O O O Hf O O Hf O O O O Hf O O O O O O O Hf O Hf O Hf O O Hf O O Hf Hf Hf Hf O Hf Hf O O Hf O O Hf O O O O O O Hf Hf O Hf O O O O O Hf Hf Hf O O Hf O Hf O O Hf O O O Tc Sr Sr Sr O Tc O O O O O O O Sr Sr O O O Sr O O", "tags": "101101000001100010010001011001010111111110001101100101011110111010010001211112222122122111112211122211121112211212122121211121121212222212211222111111111111111111111", "positions_angstrom": [[9.935, 0.514, 17.125], [8.428, 9.501, 7.451], [1.193, 2.606, 9.663], [0.528, 6.174, 13.262], [6.46, 1.243, 5.974], [7.172, 6.651, 11.523], [7.334, 5.438, 5.691], [0.918, 10.482, 6.488], [5.293, 10.36, 8.219], [8.407, 6.592, 6.15], [3.147, 2.494, 6.057], [8.938, 4.81, 12.432], [6.484, 8.0, 10.972], [2.041, 4.934, 6.027], [6.105, 4.55, 7.941], [6.341, 0.931, 7.567], [5.279, 0.095, 9.798], [0.314, 2.493, 8.301], [7.405, 8.448, 8.146], [1.946, 10.072, 10.072], [0.814, 1.424, 7.211], [8.409, 8.034, 5.319], [5.873, 8.886, 7.758], [2.557, 6.733, 10.28], [0.693, 5.272, 6.895], [5.188, 10.242, 12.725], [5.348, 10.229, 14.288], [3.574, 0.929, 6.102], [9.287, 2.164, 8.694], [5.334, 2.724, 9.723], [3.861, 0.274, 7.578], [1.115, 9.488, 12.542], [2.281, 0.068, 5.59], [0.65, 9.474, 9.304], [6.863, 5.942, 17.289], [0.031, 5.18, 12.138], [4.622, 5.099, 10.22], [1.07, 6.595, 9.686], [9.081, 1.224, 9.99], [7.516, 5.686, 12.798], [2.149, 10.31, 11.701], [7.872, 6.982, 7.642], [10.147, 10.115, 5.54], [5.003, 0.852, 5.304], [6.291, 9.167, 12.097], [0.292, 7.995, 9.779], [0.218, 3.897, 7.56], [5.898, 1.426, 10.472], [2.009, 1.446, 11.874], [9.927, 5.966, 6.124], [1.153, 6.205, 8.123], [5.013, 7.633, 10.401], [7.592, 0.254, 5.314], [8.005, 7.102, 17.182], [3.555, 4.084, 8.068], [3.683, 9.904, 12.171], [7.661, 4.416, 17.32], [7.536, 1.339, 10.451], [0.908, 2.438, 11.269], [6.264, 4.364, 6.309], [4.022, 6.447, 10.926], [9.813, 10.34, 9.68], [0.176, 5.578, 10.564], [4.898, 4.13, 8.981], [9.842, 1.866, 11.306], [6.743, 2.852, 5.859], [3.355, 4.049, 6.442], [0.867, 3.753, 12.189], [0.94, 9.397, 7.692], [4.732, 4.597, 5.754], [8.635, 9.6, 5.841], [7.438, 8.536, 9.759], [4.622, 9.538, 22.88], [8.382, 9.506, 18.915], [8.264, 0.804, 20.923], [8.878, 5.926, 19.235], [9.968, 4.127, 19.045], [7.391, 0.792, 24.64], [2.093, 9.536, 22.674], [0.851, 2.538, 24.262], [7.39, 7.794, 24.652], [8.582, 7.768, 21.023], [7.39, 4.287, 24.646], [4.947, 4.292, 24.689], [1.972, 9.695, 20.549], [4.947, 7.786, 24.691], [4.626, 2.54, 22.875], [3.074, 7.829, 21.026], [5.562, 9.991, 19.78], [6.037, 4.367, 20.867], [3.359, 4.324, 21.03], [9.157, 9.139, 15.155], [6.096, 2.539, 24.269], [9.869, 9.538, 22.883], [4.628, 4.284, 19.397], [5.836, 5.986, 16.092], [7.296, 2.716, 20.517], [4.949, 0.791, 24.691], [7.342, 6.047, 22.691], [6.094, 9.538, 24.272], [0.836, 6.871, 19.436], [3.336, 6.001, 18.888], [9.811, 0.715, 19.333], [0.845, 6.039, 24.265], [1.968, 2.489, 20.443], [1.734, 6.353, 17.415], [8.626, 2.531, 18.984], [3.508, 7.788, 23.16], [6.09, 6.039, 24.272], [8.584, 4.192, 21.008], [0.656, 0.861, 20.862], [8.755, 7.79, 23.174], [7.686, 2.842, 15.299], [7.34, 9.54, 22.687], [7.34, 6.039, 20.567], [4.624, 6.041, 22.872], [10.203, 4.292, 24.693], [6.078, 5.846, 18.746], [2.144, 7.792, 24.638], [6.074, 7.638, 20.574], [9.871, 6.042, 22.879], [2.106, 6.01, 20.612], [7.244, 9.389, 20.564], [3.182, 0.823, 20.989], [3.51, 4.29, 23.157], [0.268, 7.674, 17.035], [3.322, 2.824, 18.947], [2.097, 2.541, 22.674], [5.233, 8.599, 17.427], [2.144, 4.286, 24.631], [4.634, 8.2, 19.149], [3.512, 0.789, 23.157], [8.758, 4.291, 23.172], [10.204, 0.79, 24.692], [9.873, 2.542, 22.879], [0.849, 9.536, 24.264], [6.99, 1.14, 17.18], [8.761, 0.79, 23.169], [2.144, 0.787, 24.628], [5.994, 2.793, 18.891], [9.598, 7.813, 18.673], [2.094, 6.045, 22.678], [10.202, 7.787, 24.696], [7.346, 2.544, 22.685], [10.212, 10.454, 15.496], [2.243, 7.814, 13.724], [4.509, 4.999, 14.417], [6.584, 8.44, 15.402], [5.213, 3.042, 16.34], [6.847, 2.789, 16.795], [2.579, 6.265, 15.704], [0.853, 4.332, 20.493], [5.602, 1.263, 12.07], [9.826, 1.22, 14.41], [0.305, 9.395, 19.414], [3.032, 9.411, 18.9], [1.342, 10.004, 15.356], [4.435, 0.751, 18.054], [7.924, 2.482, 12.915], [6.491, 4.463, 13.027], [7.75, 6.633, 14.059], [0.597, 2.328, 18.899], [9.661, 6.216, 15.328], [3.913, 6.386, 12.52], [0.42, 4.871, 17.426]]}, "structure_after_r2SCAN": {"cell_angstrom": [10.5, 10.5, 30.0], "elements": "O O O O Si O O Si Si Si O O Si O O O O Si Si O O O O O Si Si O Si O O O O O Si Si Si O Si Si Si Si O O O O O O Si O O O O O O O O O O Si Si Si O O Si O O Si O O O Si O O O O O Hf O O Hf O O O O Hf O O O O O O O Hf O Hf O Hf O O Hf O O Hf Hf Hf Hf O Hf Hf O O Hf O O Hf O O O O O O Hf Hf O Hf O O O O O Hf Hf Hf O O Hf O Hf O O Hf O O O Tc Sr Sr Sr O Tc O O O O O O O Sr Sr O O O Sr O O", "tags": "101101000001100010010001011001010111111110001101100101011110111010010001211112222122122111112211122211121112211212122121211121121212222212211222111111111111111111111", "positions_angstrom": [[10.13, 0.429, 16.804], [8.428, 9.501, 7.451], [1.209, 2.571, 9.652], [0.549, 6.126, 13.184], [6.46, 1.243, 5.974], [7.145, 6.587, 11.446], [7.334, 5.438, 5.691], [0.918, 10.482, 6.488], [5.293, 10.36, 8.219], [8.407, 6.592, 6.15], [3.147, 2.494, 6.057], [8.977, 4.737, 12.341], [6.482, 7.975, 10.953], [2.041, 4.934, 6.027], [6.105, 4.55, 7.941], [6.341, 0.931, 7.567], [5.284, 0.096, 9.797], [0.314, 2.493, 8.301], [7.405, 8.448, 8.146], [1.949, 10.033, 10.088], [0.814, 1.424, 7.211], [8.409, 8.034, 5.319], [5.873, 8.886, 7.758], [2.547, 6.76, 10.3], [0.693, 5.272, 6.895], [5.198, 10.231, 12.729], [5.395, 10.279, 14.292], [3.574, 0.929, 6.102], [9.287, 2.164, 8.694], [5.336, 2.73, 9.733], [3.861, 0.274, 7.578], [1.113, 9.486, 12.564], [2.281, 0.068, 5.59], [0.651, 9.462, 9.304], [6.99, 5.852, 17.01], [0.062, 5.128, 12.067], [4.615, 5.111, 10.2], [1.073, 6.595, 9.675], [9.087, 1.215, 9.981], [7.56, 5.618, 12.698], [2.158, 10.285, 11.712], [7.872, 6.982, 7.642], [10.147, 10.115, 5.54], [5.003, 0.852, 5.304], [6.282, 9.109, 12.126], [0.278, 7.984, 9.778], [0.218, 3.897, 7.56], [5.906, 1.425, 10.467], [2.036, 1.42, 11.87], [9.927, 5.966, 6.124], [1.153, 6.205, 8.123], [5.009, 7.655, 10.36], [7.592, 0.254, 5.314], [8.088, 7.071, 16.961], [3.555, 4.084, 8.068], [3.694, 9.879, 12.187], [7.88, 4.436, 16.956], [7.544, 1.321, 10.45], [0.929, 2.396, 11.255], [6.264, 4.364, 6.309], [4.032, 6.462, 10.896], [9.818, 10.332, 9.674], [0.193, 5.534, 10.504], [4.898, 4.13, 8.981], [9.858, 1.844, 11.298], [6.743, 2.852, 5.859], [3.355, 4.049, 6.442], [0.917, 3.724, 12.152], [0.94, 9.397, 7.692], [4.732, 4.597, 5.754], [8.635, 9.6, 5.841], [7.445, 8.543, 9.762], [4.753, 9.446, 22.548], [8.52, 9.431, 18.603], [8.42, 0.746, 20.573], [9.032, 5.851, 18.966], [10.074, 4.048, 18.721], [7.522, 0.7, 24.308], [2.224, 9.444, 22.342], [0.982, 2.446, 23.93], [7.521, 7.702, 24.32], [8.707, 7.692, 20.699], [7.521, 4.195, 24.314], [5.078, 4.2, 24.357], [2.113, 9.617, 20.222], [5.078, 7.694, 24.359], [4.757, 2.448, 22.543], [3.234, 7.747, 20.688], [5.695, 9.935, 19.458], [6.163, 4.246, 20.565], [3.493, 4.214, 20.703], [9.387, 9.168, 14.792], [6.227, 2.447, 23.937], [10.0, 9.446, 22.551], [4.752, 4.17, 19.069], [5.904, 5.96, 15.871], [7.396, 2.616, 20.19], [5.08, 0.699, 24.359], [7.473, 5.955, 22.359], [6.225, 9.446, 23.94], [0.974, 6.824, 19.155], [3.466, 5.878, 18.572], [9.948, 0.581, 18.986], [0.976, 5.947, 23.933], [2.096, 2.398, 20.107], [1.86, 6.256, 17.144], [8.627, 2.451, 18.457], [3.638, 7.696, 22.828], [6.221, 5.947, 23.94], [8.73, 4.032, 20.633], [0.798, 0.755, 20.519], [8.886, 7.698, 22.842], [8.43, 2.547, 15.391], [7.471, 9.448, 22.355], [7.457, 5.954, 20.239], [4.756, 5.948, 22.54], [10.334, 4.2, 24.361], [6.216, 5.716, 18.472], [2.275, 7.7, 24.306], [6.222, 7.566, 20.228], [10.002, 5.95, 22.547], [2.251, 5.919, 20.284], [7.372, 9.319, 20.236], [3.313, 0.737, 20.685], [3.642, 4.198, 22.825], [0.359, 7.519, 16.717], [3.439, 2.717, 18.601], [2.228, 2.449, 22.342], [5.31, 8.566, 17.114], [2.275, 4.194, 24.299], [4.753, 8.17, 18.851], [3.643, 0.697, 22.825], [8.889, 4.199, 22.84], [10.335, 0.698, 24.36], [10.004, 2.45, 22.547], [0.98, 9.444, 23.932], [7.151, 0.858, 16.966], [8.892, 0.698, 22.837], [2.275, 0.694, 24.296], [6.127, 2.693, 18.558], [9.717, 7.73, 18.363], [2.225, 5.953, 22.346], [10.332, 7.695, 24.364], [7.477, 2.452, 22.353], [10.53, 10.381, 15.191], [2.274, 7.729, 13.651], [4.565, 4.861, 14.291], [6.762, 8.398, 15.18], [5.808, 2.937, 15.981], [7.321, 2.546, 16.697], [2.727, 6.124, 15.476], [0.995, 4.258, 20.146], [5.617, 1.237, 12.062], [10.317, 1.211, 14.149], [0.456, 9.321, 19.046], [3.161, 9.375, 18.57], [1.649, 9.844, 15.257], [4.624, 0.587, 17.495], [7.974, 2.415, 12.944], [6.575, 4.372, 12.965], [7.854, 6.576, 13.929], [0.639, 2.257, 18.622], [9.687, 5.907, 15.205], [3.983, 6.381, 12.486], [0.573, 4.755, 17.148]]}, "run_times": ["melt and quench of 2 cells with the learned potential PET-MAD, 64 runs (165 atoms): 2,570 to 5,866 s each on 4 vCPUs (AMD EPYC, Intel Xeon).", "r²SCAN relaxation, 127 runs (165 atoms): 171 to 1,228 s each on 16 vCPUs (AMD EPYC, Intel Xeon).", "HSE06 single point, 4 runs (165 atoms): 699 to 2,235 s each on 16 vCPUs (AMD EPYC, Intel Xeon)."]}